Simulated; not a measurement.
{"formula": "YRh3B", "space_group": "Pm-3m", "property": "magnetic ground state among collinear orders", "method": {"name": "r²SCAN", "program": "dft", "known_error": "On metals with no moment on V to Ni or in an f shell in our tests, it told rightly whether a magnet has a net moment or is an antiferromagnet in 4 of 7, gave moments to 7 of 18 that have no magnetic order, and made weak magnets' moments several times too large."}, "notes": ["The moments are spins alone, and a site's is that within a sphere whose radius is about 0.4 of its atom's shortest bond.", "The polarisation is averaged over about 0.1 eV."], "caution": "Some of these results are doubtful; see the notes after them.", "values": {"magnetic_order": "ferromagnetic", "kind_of_order_is_decided_in_this_method": false, "net_moment_μB_per_formula_unit": 0.54, "magnetisation_T": 0.086, "site_moments_μB": {"Rh": 0.19}, "spin_polarisation_at_fermi_level_percent": 3, "list_of_orders": [{"order": "parallel spins", "energy_meV_per_magnetic_atom": 0}, {"order": "no moments", "energy_meV_per_magnetic_atom": 2.0}]}, "structure": {"cell": {"a": 4.175}, "sites": [["Y", "1a", 0, 0, 0], ["Rh", "3c", 0, 0.5, 0.5], ["B", "1b", 0.5, 0.5, 0.5]], "relaxed_in": "r²SCAN", "starting_structure": "a measured one from the Crystallography Open Database"}, "ground_state": {"method": "r²SCAN", "program": "dft", "energy_above_hull_meV_per_atom": 0}, "notes_on_the_results": {"notes": ["By their coarse meshes of k-points, the list's energies can be several meV off.", "The magnetic order is undecided, since the lowest states are too close to rank with confidence. One of them has no moments, and the values are for another. DFT often gives a metal weak moments that the real one lacks, so this one's may not be real.", "This is the lowest state found from six collinear starts. The list's distances and energies, per Rh, are from rougher runs with fewer k-points, on the structure relaxed from parallel spins. With the full k-points, and relaxed only where that promised a gain, the best other state lies 2.2 meV per Rh higher."]}}